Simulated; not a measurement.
{"conductor": "Mo (bcc)", "boundary": "Σ17 (530)[001] symmetric tilt boundary", "disorientation_deg": 28.1, "guest": "Ni", "series": ["The resistance that guests add to the Σ17 (530)[001] symmetric tilt boundary of Mo (bcc)", "The resistance that Ni adds to conductors' grain boundaries"], "method": "Landauer transmission at zero bias between two semi-infinite perfect crystals, from plane-wave PAW DFT in our DFT code, in r²SCAN, PBEsol and LAK (the meta-GGA of Lebeda, Aschebrock and Kümmel), all on one structure. The junction's potential comes from a slab of 92 atoms, with about 15 Å or more of each crystal, k-points that span 38 Å or more, a Gaussian smearing of 0.1 eV and no search for lower electronic states. Each crystal's potential comes from a bulk run of its own. The plane waves fade out smoothly around 480 eV in r²SCAN, 360 eV in PBEsol and 570 eV in LAK. The conductance per area, G, is averaged over the electrons' energies at 300 K, with the atoms at rest, and is summed over 1,152 inequivalent k-points in r²SCAN, which the program refined. With G₁ and G₂ the perfect crystals' ballistic conductances, the specific resistance is 1/G − (1/G₁ + 1/G₂)/2, a formula that takes the arriving electrons' directions to be randomised. 1 fΩ m² is 10⁻¹⁵ Ω m². Those sizes and methods are of the cell with 3.46 guests per nm². The clean boundary has the same cutoffs, in its own repeat.", "structure_found_by": "The clean boundary is flat, ordered and at 0 K. 2,924 trials on interatomic potentials, ranked by the learned potential PET-MAD, proposed its forms. r²SCAN relaxed the best in a periodic bicrystal, whose boundaries are about 13 Å apart, and this is the lowest that ended soundly, or the simplest that ties with it. It was then set between two perfect crystals at r²SCAN's lattice, which were held at the offset of that bicrystal's grains, and r²SCAN relaxed the 20 Å between them again, in a slab with about 7 Å or more of each. At 1.15 guests per nm², a learned potential proposed the guest's sites, r²SCAN relaxed 7 of them, and the lowest sound one was taken. Each denser cell starts from that site in a smaller repeat, with no new search, so it needn't be the lowest form at its coverage, and whether it would form wasn't calculated. Every cell was relaxed as a bicrystal with guests at one of its two boundaries, whose grains could part and slide, and then between perfect crystals as the clean one was. The guests are an ordered array, and not a random one. The dilute guest had no moment over 0.1 μB, so no cell has spin.", "tests": "On 15 ordered grain boundaries in 11 conductors, 25 Å of each crystal in the slab changed the resistance by at most 0.5%. Relaxing a region about 10 Å thicker around each of those boundaries changed its resistance by at most 2%. As a second code, SIESTA with TBtrans repeated 200 of our smaller ordered boundaries in PBEsol, on the same structures and by the same formula. Of those, 95 had a guest, and 183 were drawn at random. It gave no result on 2 more. Our DFT code's whole resistance differed from SIESTA's by a median 1.3%, and by at most 20%. In seven null tests, in which the guest was the host's own atom in a shaken supercell, the resistance came within 1.5% of the clean boundary's, and our margin for a real change is twice that. Without the refined run, what the guests add in the main method moved by a median 0.2% of the clean boundary's resistance, and by at most 3%, in 51 cells of 19 cases. A null test at copper's coherent twin was then 3.6% off, so without that run the margin is 7% at a boundary that reflects under a tenth.", "lab_check": "We found no usable measurement of what a known amount of an impurity adds to a boundary's resistance. On elemental metals' clean boundaries this method missed its lab check, as in earlier studies, since real polycrystals resisted up to several times as much.", "the_dilute_site": {"about": "In r²SCAN, PBEsol and RPBE, on r²SCAN's structures, scaled to each method's lattice, at a fixed length and at 0 K. A negative energy favours the boundary over the guest's lowest site in the bulk. In 20 tests, twice the area moved such an energy by about 0.04 eV on average (3 to 6% of the mean size), and by 0.2 eV at most. The lab check above isn't of these energies.", "sort": "in place of Mo", "distance_from_the_boundary's_plane_A": 0.52, "segregation_energy_eV": {"r²SCAN": -1.28, "PBEsol": -1.16, "RPBE": -1.11}}, "by_coverage": [{"guests_per_nm2": 1.15, "guests'_spacing_along_their_rows_and_between_those_A": [9.5, 9.2], "doubts": ["Some of these results are doubtful; see the notes after them."], "results": {"r²SCAN": {"specific_resistance_fOhm_m2": 0.793, "conductance_per_fOhm_m2": 0.614, "perfect_crystal's_ballistic_conductance_per_fOhm_m2": 1.2, "percent_of_channels_reflected": 48.7, "program's_estimate_of_the_k_sum's_error_in_the_conductance_percent": 0.8}, "PBEsol": {"specific_resistance_fOhm_m2": 0.75, "conductance_per_fOhm_m2": 0.6412, "perfect_crystal's_ballistic_conductance_per_fOhm_m2": 1.24, "percent_of_channels_reflected": 48.1, "program's_estimate_of_the_k_sum's_error_in_the_conductance_percent": 0.8}, "LAK": {"specific_resistance_fOhm_m2": 0.849, "conductance_per_fOhm_m2": 0.5828, "perfect_crystal's_ballistic_conductance_per_fOhm_m2": 1.15, "percent_of_channels_reflected": 49.5, "program's_estimate_of_the_k_sum's_error_in_the_conductance_percent": 0.8}}, "clean_boundary's_specific_resistance_fOhm_m2": {"r²SCAN": 0.86, "PBEsol": 0.811, "LAK": 0.937}, "added_resistance_fOhm_m2": {"r²SCAN": -0.067, "PBEsol": -0.061, "LAK": -0.087}, "added_as_percent_of_the_clean": {"r²SCAN": -8, "PBEsol": -8, "LAK": -9}, "agreement": "All 3 methods with a value have it lower the resistance, by 8% to 9%.", "in_r²SCAN": {"guest's_neighbours_within_1.25_times_its_shortest_bonds_A": {"Mo": [2.42, 2.42, 2.62, 2.62, 2.81, 2.81, 2.94, 2.95, 2.97, 2.99]}, "widening_over_the_clean_boundary_A": -0.06, "grains'_slide_from_the_start_A": 0.23, "largest_change_in_a_distance_under_3.5_A_from_the_start_A": 0.19, "guest's_Bader_charge_e": -0.64}, "notes_on_the_results": {"doubts": ["In r²SCAN and PBEsol and LAK this cell or the clean one lacks the second, refined self-consistent run, so their difference is less sure."]}}, {"guests_per_nm2": 3.46, "guests'_spacing_along_their_rows_and_between_those_A": [3.2, 9.2], "doubts": ["Some of these results are doubtful; see the notes after them."], "results": {"r²SCAN": {"specific_resistance_fOhm_m2": 0.781, "conductance_per_fOhm_m2": 0.6191, "perfect_crystal's_ballistic_conductance_per_fOhm_m2": 1.2, "percent_of_channels_reflected": 48.4, "program's_estimate_of_the_k_sum's_error_in_the_conductance_percent": 0.8}, "PBEsol": {"specific_resistance_fOhm_m2": 0.746, "conductance_per_fOhm_m2": 0.643, "perfect_crystal's_ballistic_conductance_per_fOhm_m2": 1.24, "percent_of_channels_reflected": 48.0, "program's_estimate_of_the_k_sum's_error_in_the_conductance_percent": 0.9}, "LAK": {"specific_resistance_fOhm_m2": 0.83, "conductance_per_fOhm_m2": 0.5901, "perfect_crystal's_ballistic_conductance_per_fOhm_m2": 1.16, "percent_of_channels_reflected": 49.0, "program's_estimate_of_the_k_sum's_error_in_the_conductance_percent": 0.9}}, "clean_boundary's_specific_resistance_fOhm_m2": {"r²SCAN": 0.86, "PBEsol": 0.811, "LAK": 0.937}, "added_resistance_fOhm_m2": {"r²SCAN": -0.079, "PBEsol": -0.065, "LAK": -0.107}, "added_as_percent_of_the_clean": {"r²SCAN": -9, "PBEsol": -8, "LAK": -11}, "agreement": "All 3 methods with a value have it lower the resistance, by 8% to 11%.", "in_r²SCAN": {"guest's_neighbours_within_1.25_times_its_shortest_bonds_A": {"Mo": [2.37, 2.37, 2.61, 2.61, 2.72, 2.72, 2.84, 2.84]}, "widening_over_the_clean_boundary_A": -0.21, "grains'_slide_from_the_start_A": 0.28, "largest_change_in_a_distance_under_3.5_A_from_the_start_A": 0.19, "guest's_Bader_charge_e": -0.68}, "notes_on_the_results": {"doubts": ["In r²SCAN and PBEsol and LAK this cell or the clean one lacks the second, refined self-consistent run, so their difference is less sure."]}}], "the_boundary": {"about": "In r²SCAN, for the clean boundary in the periodic bicrystal. A bond joins atoms within 3.8 Å. An atom is disturbed if its neighbours lie, as a root mean square, over a tenth of the shortest bond from their places in either grain.", "lattice_constants_A": [3.151, 3.151, 3.151], "energy_J_m2": 2.053, "excess_volume_A3_per_A2": 0.22, "repeat's_area_A2": 28.9, "the_boundary's_plane_is": "a glide plane", "disturbed_atoms_per_nm2": 34.6, "net_bonds_missing_per_nm2": 6.9, "shortest_distances_A": {"bicrystal": {"Mo–Mo": 2.45}, "bulk": {"Mo–Mo": 2.73}}}, "structure_at_3.46_guests_per_nm2": {"guest's_place_among_the_atoms_between_counted_from_0": 16, "repeat_in_the_plane_A": [[3.1508, 0.0, 0.0], [-1.5754, 9.186, 0.0]], "lower_crystal": {"fills_the_heights_below_A": 3.357, "vectors_A": [[3.1508, 0.0, 0.0], [1.5754, 9.186, 0.0], [1.5754, 2.1614, 0.5404]], "atoms_A": [["Mo", 0.402, 1.228, 6.329]]}, "atoms_between_A": [["Mo", -1.172, 8.792, 3.629], ["Mo", 1.975, 1.767, 4.169], ["Mo", 0.397, 3.928, 4.708], ["Mo", 1.976, 6.091, 5.249], ["Mo", 0.405, 8.256, 5.794], ["Mo", 0.402, 1.222, 6.332], ["Mo", 1.972, 3.378, 6.869], ["Mo", 0.403, 5.562, 7.398], ["Mo", -1.161, 7.714, 7.96], ["Mo", 1.988, 0.682, 8.515], ["Mo", 0.374, 2.806, 9.012], ["Mo", 1.941, 5.032, 9.499], ["Mo", 0.491, 7.196, 10.177], ["Mo", 0.51, 0.126, 10.645], ["Mo", 1.829, 2.239, 11.301], ["Mo", 0.227, 4.439, 11.478], ["Ni", 0.794, 8.741, 12.546], ["Mo", -0.782, 6.663, 12.545], ["Mo", 1.36, 4.441, 13.611], ["Mo", -0.242, 2.242, 13.789], ["Mo", 1.075, 0.129, 14.445], ["Mo", 1.097, 7.198, 14.913], ["Mo", -0.354, 5.035, 15.589], ["Mo", 1.212, 2.81, 16.077], ["Mo", 2.75, 0.687, 16.574], ["Mo", -0.405, 7.719, 17.129], ["Mo", 1.183, 5.566, 17.691], ["Mo", -0.386, 3.386, 18.22], ["Mo", 1.184, 1.228, 18.759], ["Mo", 1.182, 8.262, 19.29], ["Mo", -0.389, 6.098, 19.841], ["Mo", 1.188, 3.932, 20.383], ["Mo", 2.761, 1.775, 20.919], ["Mo", -0.393, 8.8, 21.459], ["Mo", 1.183, 6.64, 21.998], ["Mo", -0.388, 4.477, 22.541]], "upper_crystal": {"fills_the_heights_above_A": 22.812, "vectors_A": [[-3.1508, 0.0, 0.0], [-1.5754, -9.186, 0.0], [-1.5754, -2.1614, 0.5404]], "atoms_A": [["Mo", -0.392, 6.099, 19.841]]}}, "run_times": ["r²SCAN relaxation between two leads, in our DFT code (62 atoms): 21 s on one H200.", "r²SCAN relaxation of a bicrystal and its third vector, in our DFT code (144 atoms): 26 s on one H100.", "r²SCAN relaxation of a bicrystal and its third vector, in our DFT code (144 atoms): 159 s on 32 vCPUs (Intel Xeon).", "r²SCAN relaxation between two leads, in our DFT code (186 atoms): 48 s on one H100.", "r²SCAN transmission in our DFT code, 2 runs (92 to 276 atoms): 132 to 501 s each on one H100.", "PBEsol transmission in our DFT code, 3 runs (92 to 276 atoms): 105 to 342 s each on one H100.", "LAK transmission in our DFT code, 2 runs (92 to 276 atoms): 136 to 565 s each on one H100.", "r²SCAN transmission in our DFT code (92 atoms): 3,450 s on 32 vCPUs (Intel Xeon).", "LAK transmission in our DFT code (92 atoms): 1,602 s on 32 vCPUs (AMD EPYC).", "r²SCAN relaxation of a bicrystal and its third vector, in our DFT code, 2 runs (48 atoms): 71 to 560 s each on 16 vCPUs (AMD EPYC, Intel Xeon).", "r²SCAN relaxation between two leads, in our DFT code (62 atoms): 405 s on 32 vCPUs (Intel Xeon)."]}